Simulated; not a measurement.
{"material": "amorphous B₀.₈Al₀.₂O₁.₅ on Si", "family": "amorphous insulators on silicon, germanium and other cubic channels", "design": {"channel": "Si", "host": "B", "guest": "Al", "share": 0.2, "nitrogen": 0}, "what": "one periodic stack of amorphous B₀.₈Al₀.₂O₁.₅ and Si(001), with two interfaces", "formula": "Al12B48O106Si88", "method": "A stack is periodic, with two abrupt interfaces on Si(001), and has no native oxide, interlayer, hydrogen or fixed charge. The insulator has just enough extra anions to take the electrons of the faces' cut bonds. The insulator was melted and quenched between the faces by the learned potential PET-MAD, with every mass set to 25 u, under restraints that keep the channel whole, its back bonds free of anions, the anions apart and the film unpolarised. Then r²SCAN relaxed it for up to about eight steps at one k-point, with the channel's inner planes held, and lined up the two sides by the potentials at their atoms. The insulator's edges are medians over 6 cells of the glass alone, which PET-MAD quenched and r²SCAN relaxed. They are from PBE0 with 1/ε∞ of exact exchange, in one snapshot of PET-MAD's zero-point and 300 K vibrations. The channel's edges are HSE06's at r²SCAN's lattice, with the valence edge raised as spin–orbit coupling raises r²SCAN's. The code is our DFT code, but for the channel's lattice and spin–orbit shift and the glass's ε∞, which are VASP's.", "check_against_measurements": {"summary": "This method failed its check, against internal photoemission from one group on 12 channels and photoemission from seven groups on silicon. Between channels, a change in the insulator's conduction edge over the channel's valence edge was 0.68 eV off (root mean square), where 0.5 was allowed and predicting no change gives 0.70. A change of insulator was 0.69 eV off for electrons, against 0.64, and 0.87 for holes, against 0.92. Without silica, both were about twice as far off as predicting no change. Against internal photoemission, the conduction edges of insulators other than silica lay 0.5 eV too low on silicon, on average, and 0.5 eV too high on germanium. Barriers for holes were 0.7 eV too high on average, and Al₂O₃'s and HfO₂'s on silicon 0.9 to 2.3 eV too high. Nine of the alloy channels weren't compared, SiGe among them. The channel's gap, which the barrier for electrons subtracts, is unchecked, as are the density, the permittivity and the bonds.", "properties": {}}, "caveats": ["The potential feels no long-range field, and it sets where the ions near the interface end up, and so the interface's dipole. Melting eight pairs again in r²SCAN moved their mean barriers by up to 0.7 eV, and the standard errors leave that out.", "A stack has a gap if r²SCAN gives it over 0.3 eV at its one k-point. The others are averaged in, and the mean is unsound if they are the majority.", "By our own rule, a cell is partly crystallised if its cations' strongest Bragg peak is over half a perfect crystal's. Glassy ones have 0.15 to 0.4 of it, and some lie between.", "The hybrid's gaps of these glasses can miss those of real films by about 2 eV either way. Silica's is 9.9 eV against a measured 8.9 (Afanas'ev and Stesmans, 2000)."], "this_stack": {"electron_barrier_ev": 2.75, "hole_barrier_ev": 5.449, "r2scan_gap_at_one_k_point_ev": 1.252}, "mean_of_all_stacks": {"electron_barrier_ev": 2.571, "hole_barrier_ev": 5.628, "percent_with_a_gap": 90.0}, "partly_crystallised": false, "strongest_bragg_peak_of_the_cations": 0.15, "mean_atom_of_the_channel_faces": {"bonds_to_insulator_anions": 2.0, "bonds_to_insulator_cations": 0.0, "bonds_along_the_face": 0.0, "share_with_under_four_bonds": 0.0}, "largest_force_left_ev_angstrom": 0.06, "quench_ps": 13.8, "structure_from_learned_potential": {"lattice_angstrom": [[10.88, 0.0, 0.0], [0.0, 10.88, 0.0], [0.0, 0.0, 35.406]], "sites_fractional": [["Si", 0.025, 0.025, 0.3824], ["Si", 0.23, 0.2277, 0.376], ["Si", 0.0392, 0.5244, 0.3839], ["Si", 0.2348, 0.7493, 0.3839], ["Si", 0.532, 0.0094, 0.3885], ["Si", 0.7296, 0.2287, 0.3878], ["Si", 0.5104, 0.5205, 0.3807], ["Si", 0.7209, 0.7175, 0.3839], ["Si", 0.1296, 0.3808, 0.3425], ["Si", 0.3839, 0.1129, 0.3469], ["Si", 0.124, 0.879, 0.3442], ["Si", 0.3745, 0.6375, 0.3447], ["Si", 0.6241, 0.3707, 0.3475], ["Si", 0.8717, 0.1264, 0.3476], ["Si", 0.6289, 0.8717, 0.3463], ["Si", 0.8755, 0.6178, 0.3485], ["Si", 0.9969, 0.2509, 0.3078], ["Si", 0.2528, 0.9994, 0.3068], ["Si", 0.9958, 0.7487, 0.3084], ["Si", 0.256, 0.5059, 0.3062], ["Si", 0.4988, 0.2483, 0.3081], ["Si", 0.7521, 0.9994, 0.308], ["Si", 0.5019, 0.7554, 0.3066], ["Si", 0.751, 0.4955, 0.3086], ["Si", 0.125, 0.125, 0.2689], ["Si", 0.375, 0.375, 0.2689], ["Si", 0.125, 0.625, 0.2689], ["Si", 0.375, 0.875, 0.2689], ["Si", 0.625, 0.125, 0.2689], ["Si", 0.875, 0.375, 0.2689], ["Si", 0.625, 0.625, 0.2689], ["Si", 0.875, 0.875, 0.2689], ["Si", 0.0, 0.0, 0.2305], ["Si", 0.25, 0.25, 0.2305], ["Si", 0.0, 0.5, 0.2305], ["Si", 0.25, 0.75, 0.2305], ["Si", 0.5, 0.0, 0.2305], ["Si", 0.75, 0.25, 0.2305], ["Si", 0.5, 0.5, 0.2305], ["Si", 0.75, 0.75, 0.2305], ["Si", 0.125, 0.375, 0.1921], ["Si", 0.375, 0.125, 0.1921], ["Si", 0.125, 0.875, 0.1921], ["Si", 0.375, 0.625, 0.1921], ["Si", 0.625, 0.375, 0.1921], ["Si", 0.875, 0.125, 0.1921], ["Si", 0.625, 0.875, 0.1921], ["Si", 0.875, 0.625, 0.1921], ["Si", 0.0, 0.25, 0.1536], ["Si", 0.25, 0.0, 0.1536], ["Si", 0.0, 0.75, 0.1536], ["Si", 0.25, 0.5, 0.1536], ["Si", 0.5, 0.25, 0.1536], ["Si", 0.75, 0.0, 0.1536], ["Si", 0.5, 0.75, 0.1536], ["Si", 0.75, 0.5, 0.1536], ["Si", 0.125, 0.125, 0.1152], ["Si", 0.375, 0.375, 0.1152], ["Si", 0.125, 0.625, 0.1152], ["Si", 0.375, 0.875, 0.1152], ["Si", 0.625, 0.125, 0.1152], ["Si", 0.875, 0.375, 0.1152], ["Si", 0.625, 0.625, 0.1152], ["Si", 0.875, 0.875, 0.1152], ["Si", 0.0026, 0.9967, 0.0763], ["Si", 0.2512, 0.2483, 0.0765], ["Si", 0.0013, 0.4965, 0.0765], ["Si", 0.2508, 0.7478, 0.0756], ["Si", 0.4986, 0.0018, 0.0764], ["Si", 0.7513, 0.251, 0.0744], ["Si", 0.5044, 0.497, 0.0761], ["Si", 0.7452, 0.7539, 0.0803], ["Si", 0.1245, 0.3691, 0.0373], ["Si", 0.3774, 0.1253, 0.0366], ["Si", 0.1269, 0.8707, 0.0361], ["Si", 0.3765, 0.6196, 0.0381], ["Si", 0.6318, 0.3808, 0.034], ["Si", 0.8762, 0.119, 0.0373], ["Si", 0.622, 0.8701, 0.0408], ["Si", 0.8686, 0.6302, 0.0445], ["Si", 0.028, 0.2156, 0.9999], ["Si", 0.2379, 0.0122, 0.9982], ["Si", 0.9673, 0.7648, 0.0041], ["Si", 0.2689, 0.4771, 0.0005], ["Si", 0.4797, 0.2747, 0.9987], ["Si", 0.7648, 0.969, 0.003], ["Si", 0.518, 0.7306, 0.0014], ["Si", 0.7385, 0.5429, 0.9997], ["O", 0.5994, 0.5719, 0.6627], ["O", 0.0206, 0.507, 0.9295], ["O", 0.5874, 0.9536, 0.6177], ["O", 0.5755, 0.7516, 0.7786], ["O", 0.994, 0.972, 0.424], ["O", 0.2375, 0.1244, 0.7555], ["O", 0.1005, 0.2556, 0.7043], ["O", 0.116, 0.143, 0.3896], ["O", 0.0907, 0.5602, 0.7629], ["O", 0.2949, 0.0861, 0.438], ["O", 0.2534, 0.197, 0.5213], ["B", 0.988, 0.4915, 0.7586], ["Al", 0.5079, 0.5933, 0.758], ["O", 0.2102, 0.5345, 0.9624], ["O", 0.2922, 0.8837, 0.7214], ["Al", 0.954, 0.2781, 0.8053], ["B", 0.8994, 0.342, 0.8761], ["Al", 0.8327, 0.1152, 0.5873], ["B", 0.4486, 0.4055, 0.6989], ["B", 0.1183, 0.5098, 0.453], ["B", 0.322, 0.5733, 0.6038], ["O", 0.336, 0.0016, 0.6404], ["B", 0.5401, 0.3487, 0.5545], ["O", 0.0933, 0.8098, 0.8332], ["O", 0.1381, 0.6352, 0.3913], ["B", 0.2234, 0.197, 0.5609], ["O", 0.4125, 0.0979, 0.697], ["B", 0.8334, 0.7069, 0.8553], ["O", 0.4185, 0.4878, 0.9118], ["B", 0.738, 0.0828, 0.9379], ["Al", 0.1947, 0.0137, 0.6186], ["O", 0.2684, 0.5717, 0.7999], ["O", 0.1828, 0.9887, 0.8062], ["B", 0.533, 0.4442, 0.9015], ["O", 0.0869, 0.5895, 0.4801], ["O", 0.5349, 0.223, 0.9595], ["B", 0.4091, 0.0769, 0.6602], ["O", 0.4901, 0.9488, 0.4274], ["Al", 0.1438, 0.2771, 0.7522], ["O", 0.834, 0.5244, 0.964], ["O", 0.7757, 0.7756, 0.4213], ["B", 0.435, 0.7218, 0.5658], ["O", 0.0934, 0.1918, 0.7956], ["O", 0.2357, 0.9229, 0.8683], ["O", 0.1331, 0.1147, 0.9873], ["O", 0.9473, 0.2406, 0.8943], ["O", 0.4149, 0.8385, 0.8405], ["O", 0.7763, 0.4981, 0.6952], ["O", 0.838, 0.4271, 0.55], ["O", 0.8701, 0.8698, 0.9903], ["B", 0.9732, 0.92, 0.6053], ["O", 0.8788, 0.5488, 0.7521], ["O", 0.6826, 0.1467, 0.6025], ["B", 0.5816, 0.2296, 0.9234], ["O", 0.785, 0.2856, 0.4262], ["B", 0.5155, 0.8502, 0.615], ["O", 0.6327, 0.3728, 0.53], ["Al", 0.8956, 0.0429, 0.5042], ["B", 0.202, 0.508, 0.7743], ["O", 0.4275, 0.4662, 0.4165], ["O", 0.0326, 0.4277, 0.5793], ["O", 0.0349, 0.7817, 0.4549], ["O", 0.3545, 0.4531, 0.8498], ["O", 0.5513, 0.3197, 0.899], ["B", 0.6828, 0.7316, 0.7603], ["O", 0.6244, 0.526, 0.8946], ["O", 0.8129, 0.0037, 0.5475], ["O", 0.308, 0.9359, 0.4972], ["O", 0.6273, 0.1229, 0.3975], ["O", 0.8589, 0.9806, 0.8316], ["O", 0.1343, 0.1426, 0.6438], ["Al", 0.536, 0.3109, 0.635], ["O", 0.034, 0.4658, 0.4268], ["B", 0.3295, 0.1972, 0.4454], ["B", 0.5942, 0.0767, 0.6174], ["O", 0.666, 0.1437, 0.9125], ["B", 0.6251, 0.7648, 0.5298], ["B", 0.37, 0.2463, 0.5114], ["O", 0.9197, 0.2378, 0.5716], ["O", 0.4483, 0.8022, 0.968], ["O", 0.8622, 0.1012, 0.9393], ["O", 0.8806, 0.663, 0.4865], ["O", 0.9182, 0.0253, 0.6173], ["O", 0.6156, 0.6151, 0.3961], ["B", 0.9958, 0.6774, 0.4751], ["B", 0.8419, 0.057, 0.7999], ["O", 0.7742, 0.8113, 0.866], ["O", 0.9939, 0.3647, 0.7634], ["O", 0.2072, 0.2952, 0.582], ["O", 0.437, 0.8321, 0.5855], ["Al", 0.5177, 0.887, 0.8061], ["O", 0.4377, 0.2858, 0.5399], ["O", 0.2157, 0.075, 0.5711], ["O", 0.2939, 0.291, 0.4182], ["Al", 0.202, 0.0236, 0.5194], ["O", 0.9944, 0.6799, 0.967], ["B", 0.5106, 0.638, 0.6447], ["B", 0.1695, 0.9079, 0.836], ["B", 0.9704, 0.8875, 0.451], ["O", 0.8315, 0.1647, 0.481], ["O", 0.6645, 0.3616, 0.6587], ["O", 0.3706, 0.3728, 0.9888], ["B", 0.3809, 0.8755, 0.9441], ["O", 0.6491, 0.9409, 0.8273], ["Al", 0.7769, 0.7725, 0.4699], ["B", 0.9281, 0.2056, 0.9302], ["O", 0.6257, 0.6346, 0.9864], ["O", 0.5015, 0.1454, 0.6368], ["O", 0.8187, 0.5989, 0.8739], ["O", 0.8702, 0.9097, 0.4752], ["O", 0.7083, 0.8066, 0.5564], ["Al", 0.346, 0.9319, 0.4496], ["O", 0.7814, 0.7979, 0.752], ["O", 0.6741, 0.6114, 0.7439], ["O", 0.835, 0.1787, 0.8024], ["B", 0.8696, 0.8792, 0.764], ["B", 0.3436, 0.7824, 0.7273], ["B", 0.3225, 0.4191, 0.4291], ["B", 0.1176, 0.1974, 0.6742], ["O", 0.2965, 0.9569, 0.9593], ["B", 0.9302, 0.3607, 0.5668], ["B", 0.7554, 0.3918, 0.523], ["O", 0.2409, 0.3984, 0.7602], ["B", 0.9947, 0.785, 0.8107], ["O", 0.2413, 0.4741, 0.4516], ["O", 0.7969, 0.3934, 0.8925], ["O", 0.9074, 0.705, 0.8238], ["O", 0.9036, 0.8391, 0.5829], ["O", 0.5256, 0.6953, 0.5414], ["O", 0.223, 0.4954, 0.6059], ["O", 0.3974, 0.2493, 0.474], ["O", 0.3438, 0.6364, 0.5713], ["B", 0.6782, 0.4763, 0.671], ["B", 0.9476, 0.5708, 0.9537], ["O", 0.4817, 0.5289, 0.8014], ["B", 0.3536, 0.8764, 0.8712], ["O", 0.0931, 0.8953, 0.6127], ["O", 0.9459, 0.3757, 0.8426], ["B", 0.1719, 0.0944, 0.7883], ["O", 0.4001, 0.5857, 0.6345], ["O", 0.9791, 0.2699, 0.9597], ["B", 0.1469, 0.5111, 0.9296], ["B", 0.1521, 0.4097, 0.5881], ["O", 0.7912, 0.3778, 0.4861], ["B", 0.7573, 0.912, 0.8422], ["O", 0.6882, 0.0092, 0.9651], ["O", 0.2042, 0.4904, 0.8963], ["O", 0.0505, 0.0337, 0.5107], ["O", 0.2814, 0.8165, 0.4212], ["B", 0.8078, 0.8795, 0.562], ["B", 0.8026, 0.2728, 0.4652], ["Al", 0.3615, 0.0271, 0.7383], ["O", 0.8435, 0.0012, 0.7647], ["O", 0.4034, 0.865, 0.907], ["O", 0.5368, 0.7609, 0.6413], ["O", 0.982, 0.8372, 0.7756], ["B", 0.7466, 0.5064, 0.8863], ["O", 0.5322, 0.3765, 0.5911], ["O", 0.6405, 0.7803, 0.4928], ["B", 0.325, 0.4784, 0.8862], ["O", 0.4577, 0.9818, 0.7725], ["B", 0.371, 0.5177, 0.817], ["B", 0.7805, 0.5493, 0.7293], ["O", 0.416, 0.351, 0.6689], ["O", 0.4869, 0.4576, 0.728], ["O", 0.3952, 0.6797, 0.7314]]}, "structure_after_r2scan": {"lattice_angstrom": [[10.88, 0.0, 0.0], [0.0, 10.88, 0.0], [0.0, 0.0, 35.406]], "sites_fractional": [["Si", 0.0227, 0.0278, 0.3822], ["Si", 0.228, 0.2287, 0.3756], ["Si", 0.0367, 0.5258, 0.3826], ["Si", 0.2325, 0.7492, 0.3831], ["Si", 0.527, 0.0103, 0.3881], ["Si", 0.727, 0.2256, 0.3872], ["Si", 0.5086, 0.5221, 0.3808], ["Si", 0.7184, 0.718, 0.3827], ["Si", 0.1286, 0.3822, 0.3424], ["Si", 0.3819, 0.1144, 0.347], ["Si", 0.1215, 0.8803, 0.3445], ["Si", 0.3735, 0.6377, 0.3448], ["Si", 0.6225, 0.3714, 0.3484], ["Si", 0.8698, 0.1266, 0.3472], ["Si", 0.6253, 0.8726, 0.3463], ["Si", 0.8732, 0.6184, 0.348], ["Si", 0.9969, 0.2503, 0.3075], ["Si", 0.2518, 0.9994, 0.3068], ["Si", 0.9954, 0.7486, 0.3081], ["Si", 0.2562, 0.506, 0.306], ["Si", 0.4988, 0.2487, 0.3081], ["Si", 0.7505, 0.9985, 0.3077], ["Si", 0.501, 0.7546, 0.3063], ["Si", 0.7496, 0.4948, 0.3083], ["Si", 0.125, 0.125, 0.2689], ["Si", 0.375, 0.375, 0.2689], ["Si", 0.125, 0.625, 0.2689], ["Si", 0.375, 0.875, 0.2689], ["Si", 0.625, 0.125, 0.2689], ["Si", 0.875, 0.375, 0.2689], ["Si", 0.625, 0.625, 0.2689], ["Si", 0.875, 0.875, 0.2689], ["Si", 0.0, 0.0, 0.2305], ["Si", 0.25, 0.25, 0.2305], ["Si", 0.0, 0.5, 0.2305], ["Si", 0.25, 0.75, 0.2305], ["Si", 0.5, 0.0, 0.2305], ["Si", 0.75, 0.25, 0.2305], ["Si", 0.5, 0.5, 0.2305], ["Si", 0.75, 0.75, 0.2305], ["Si", 0.125, 0.375, 0.1921], ["Si", 0.375, 0.125, 0.1921], ["Si", 0.125, 0.875, 0.1921], ["Si", 0.375, 0.625, 0.1921], ["Si", 0.625, 0.375, 0.1921], ["Si", 0.875, 0.125, 0.1921], ["Si", 0.625, 0.875, 0.1921], ["Si", 0.875, 0.625, 0.1921], ["Si", 0.0, 0.25, 0.1536], ["Si", 0.25, 0.0, 0.1536], ["Si", 0.0, 0.75, 0.1536], ["Si", 0.25, 0.5, 0.1536], ["Si", 0.5, 0.25, 0.1536], ["Si", 0.75, 0.0, 0.1536], ["Si", 0.5, 0.75, 0.1536], ["Si", 0.75, 0.5, 0.1536], ["Si", 0.125, 0.125, 0.1152], ["Si", 0.375, 0.375, 0.1152], ["Si", 0.125, 0.625, 0.1152], ["Si", 0.375, 0.875, 0.1152], ["Si", 0.625, 0.125, 0.1152], ["Si", 0.875, 0.375, 0.1152], ["Si", 0.625, 0.625, 0.1152], ["Si", 0.875, 0.875, 0.1152], ["Si", 0.0018, 0.9978, 0.0763], ["Si", 0.2515, 0.2481, 0.0768], ["Si", 0.0016, 0.4967, 0.0769], ["Si", 0.2508, 0.7479, 0.0758], ["Si", 0.4987, 0.002, 0.0766], ["Si", 0.7516, 0.2512, 0.0748], ["Si", 0.5023, 0.4991, 0.0761], ["Si", 0.7435, 0.756, 0.0804], ["Si", 0.1256, 0.3702, 0.0376], ["Si", 0.3776, 0.1254, 0.0369], ["Si", 0.1268, 0.8711, 0.0366], ["Si", 0.3742, 0.6211, 0.0373], ["Si", 0.6318, 0.3825, 0.0351], ["Si", 0.8772, 0.1221, 0.0368], ["Si", 0.6221, 0.8738, 0.0399], ["Si", 0.8696, 0.6319, 0.0457], ["Si", 0.0324, 0.2169, 1.0], ["Si", 0.2383, 0.0115, 0.9991], ["Si", 0.9668, 0.7664, 0.0052], ["Si", 0.2685, 0.4751, 0.9998], ["Si", 0.4799, 0.2768, 0.0005], ["Si", 0.7679, 0.9719, 0.0024], ["Si", 0.518, 0.7322, 0.0017], ["Si", 0.7373, 0.5458, 0.0019], ["O", 0.593, 0.5233, 0.659], ["O", 0.0125, 0.5117, 0.929], ["O", 0.5764, 0.9199, 0.6192], ["O", 0.5416, 0.74, 0.7788], ["O", 0.9876, 0.9799, 0.4246], ["O", 0.1867, 0.1087, 0.7602], ["O", 0.0625, 0.2321, 0.7046], ["O", 0.1149, 0.1447, 0.3905], ["O", 0.0605, 0.5501, 0.7655], ["O", 0.2869, 0.0866, 0.4407], ["O", 0.2447, 0.1867, 0.5222], ["B", 0.9541, 0.4887, 0.7605], ["Al", 0.473, 0.5861, 0.7556], ["O", 0.2046, 0.5258, 0.9614], ["O", 0.2294, 0.8701, 0.7248], ["Al", 0.9035, 0.2819, 0.8052], ["B", 0.8823, 0.3636, 0.8767], ["Al", 0.8115, 0.1009, 0.5907], ["B", 0.4323, 0.3923, 0.6943], ["B", 0.1126, 0.5131, 0.4518], ["B", 0.3173, 0.5456, 0.6042], ["O", 0.3174, 0.9758, 0.641], ["B", 0.5358, 0.325, 0.5567], ["O", 0.0297, 0.8215, 0.8388], ["O", 0.1358, 0.6358, 0.3912], ["B", 0.214, 0.1842, 0.5615], ["O", 0.3584, 0.0792, 0.6997], ["B", 0.7855, 0.7405, 0.8645], ["O", 0.403, 0.493, 0.9104], ["B", 0.7466, 0.094, 0.9374], ["Al", 0.179, 0.9969, 0.6182], ["O", 0.2426, 0.5503, 0.8005], ["O", 0.1408, 0.9974, 0.8175], ["B", 0.5215, 0.4548, 0.9044], ["O", 0.0804, 0.5936, 0.4789], ["O", 0.5403, 0.2222, 0.962], ["B", 0.3811, 0.0501, 0.664], ["O", 0.4831, 0.9513, 0.4273], ["Al", 0.0946, 0.2623, 0.7532], ["O", 0.8312, 0.526, 0.9656], ["O", 0.7741, 0.7797, 0.4198], ["B", 0.4319, 0.69, 0.5641], ["O", 0.0331, 0.1808, 0.7958], ["O", 0.1979, 0.8932, 0.8733], ["O", 0.1353, 0.1145, 0.9869], ["O", 0.9387, 0.2667, 0.8944], ["O", 0.3678, 0.8124, 0.8402], ["O", 0.7583, 0.4746, 0.7003], ["O", 0.8319, 0.415, 0.5481], ["O", 0.8714, 0.8709, 0.9899], ["B", 0.9548, 0.905, 0.605], ["O", 0.8473, 0.5539, 0.7555], ["O", 0.6611, 0.1227, 0.6104], ["B", 0.585, 0.2394, 0.9263], ["O", 0.7861, 0.2745, 0.4266], ["B", 0.5146, 0.8112, 0.6145], ["O", 0.6237, 0.3566, 0.5314], ["Al", 0.8834, 0.0408, 0.5055], ["B", 0.1693, 0.4898, 0.7761], ["O", 0.4234, 0.4679, 0.4166], ["O", 0.0165, 0.4128, 0.5827], ["O", 0.0252, 0.7852, 0.4537], ["O", 0.3434, 0.4375, 0.8494], ["O", 0.5477, 0.3324, 0.9038], ["B", 0.6473, 0.7262, 0.7593], ["O", 0.6086, 0.5433, 0.8991], ["O", 0.795, 0.9973, 0.5489], ["O", 0.2974, 0.928, 0.4969], ["O", 0.6239, 0.1219, 0.3982], ["O", 0.7878, 0.0143, 0.8379], ["O", 0.1192, 0.1245, 0.6448], ["Al", 0.5527, 0.2646, 0.6364], ["O", 0.0279, 0.4692, 0.4259], ["B", 0.3223, 0.1985, 0.4464], ["B", 0.5776, 0.0406, 0.6238], ["O", 0.6736, 0.1606, 0.9133], ["B", 0.6122, 0.7563, 0.5264], ["B", 0.3615, 0.2377, 0.5128], ["O", 0.8897, 0.2316, 0.5792], ["O", 0.4518, 0.7994, 0.9665], ["O", 0.8708, 0.1128, 0.9377], ["O", 0.8733, 0.6667, 0.4863], ["O", 0.8975, 0.0063, 0.6193], ["O", 0.6136, 0.6168, 0.3968], ["B", 0.9883, 0.6802, 0.4741], ["B", 0.7694, 0.0748, 0.8038], ["O", 0.7282, 0.8438, 0.8767], ["O", 0.9512, 0.3608, 0.7623], ["O", 0.1921, 0.2822, 0.5822], ["O", 0.4311, 0.7949, 0.5866], ["Al", 0.4714, 0.8677, 0.8074], ["O", 0.4289, 0.2684, 0.5427], ["O", 0.2083, 0.0625, 0.5719], ["O", 0.2917, 0.2907, 0.4186], ["Al", 0.1904, 0.0145, 0.5186], ["O", 0.994, 0.6806, 0.9682], ["B", 0.5103, 0.5997, 0.6429], ["B", 0.1228, 0.9034, 0.843], ["B", 0.9612, 0.8914, 0.45], ["O", 0.822, 0.169, 0.4856], ["O", 0.6761, 0.3216, 0.662], ["O", 0.3728, 0.374, 0.9875], ["B", 0.3736, 0.8667, 0.9444], ["O", 0.5908, 0.933, 0.8315], ["Al", 0.7699, 0.7739, 0.4679], ["B", 0.9319, 0.2211, 0.9299], ["O", 0.6259, 0.6363, 0.9871], ["O", 0.4912, 0.1047, 0.646], ["O", 0.7985, 0.6357, 0.8847], ["O", 0.8611, 0.9127, 0.4749], ["O", 0.6902, 0.7987, 0.5546], ["Al", 0.339, 0.9309, 0.449], ["O", 0.7423, 0.7976, 0.7507], ["O", 0.6421, 0.6075, 0.7413], ["O", 0.7741, 0.1969, 0.8007], ["B", 0.8062, 0.8913, 0.7681], ["B", 0.293, 0.7748, 0.7303], ["B", 0.318, 0.421, 0.4289], ["B", 0.091, 0.1766, 0.6749], ["O", 0.2954, 0.952, 0.9602], ["B", 0.912, 0.3499, 0.5699], ["B", 0.7437, 0.3826, 0.5222], ["O", 0.1985, 0.3773, 0.7621], ["B", 0.9302, 0.8106, 0.8158], ["O", 0.2347, 0.4745, 0.4511], ["O", 0.7877, 0.421, 0.8949], ["O", 0.8321, 0.7427, 0.8277], ["O", 0.8851, 0.8273, 0.5817], ["O", 0.5155, 0.6803, 0.5364], ["O", 0.21, 0.4809, 0.607], ["O", 0.3885, 0.2495, 0.4759], ["O", 0.3508, 0.5957, 0.5703], ["B", 0.6758, 0.4387, 0.6728], ["B", 0.9437, 0.5736, 0.955], ["O", 0.4556, 0.5092, 0.7972], ["B", 0.3179, 0.8511, 0.873], ["O", 0.0752, 0.8811, 0.6116], ["O", 0.9114, 0.3876, 0.8402], ["B", 0.119, 0.0869, 0.7934], ["O", 0.3921, 0.5606, 0.6354], ["O", 0.9902, 0.2773, 0.9594], ["B", 0.1378, 0.5058, 0.9292], ["B", 0.1372, 0.395, 0.5897], ["O", 0.7715, 0.3782, 0.4846], ["B", 0.6984, 0.9312, 0.8492], ["O", 0.6981, 0.016, 0.9635], ["O", 0.1905, 0.4787, 0.8952], ["O", 0.0372, 0.0311, 0.5147], ["O", 0.2755, 0.8154, 0.4211], ["B", 0.7899, 0.8706, 0.5611], ["B", 0.7935, 0.2706, 0.4655], ["Al", 0.306, 0.0113, 0.7413], ["O", 0.7557, 0.0038, 0.7712], ["O", 0.3804, 0.8462, 0.9066], ["O", 0.5494, 0.7184, 0.6381], ["O", 0.9231, 0.8682, 0.7813], ["B", 0.7323, 0.5323, 0.8927], ["O", 0.5376, 0.3397, 0.5941], ["O", 0.6315, 0.7793, 0.4901], ["B", 0.3111, 0.4702, 0.8854], ["O", 0.4069, 0.9543, 0.7724], ["B", 0.3494, 0.4976, 0.8158], ["B", 0.752, 0.5425, 0.7316], ["O", 0.4245, 0.3199, 0.6666], ["O", 0.447, 0.4609, 0.7222], ["O", 0.3563, 0.6787, 0.7329]]}, "definitions": "The barrier for holes is the channel's valence edge less the insulator's, and that for electrons is the insulator's conduction edge less the channel's. By our own rule, the glass's valence edge passes over one filled level for every 20 anions, which in oxides usually puts it 0.2 to 0.7 eV under the highest, and with nitrogen can put it further. Its conduction edge passes over up to as many empty levels that are spread over fewer than ten atoms.", "run_times": ["r²SCAN and HSE06 on the channel's crystal in our DFT code (8 atoms): 26 s on 16 vCPUs (Intel Xeon).", "melt, quench and vibrations of the glass with PET-MAD, 6 runs (125 atoms): 2,141 to 2,921 s each on 4 vCPUs (AMD EPYC).", "r²SCAN relaxation of the glass in our DFT code, 6 runs (125 atoms): 354 to 1,582 s each on 16 vCPUs (AMD EPYC, Intel Xeon).", "levels of the glass in our DFT code, once with HSE06 and twice with dielectric-dependent PBE0, 6 runs (125 atoms): 179 to 398 s each on 16 vCPUs (AMD EPYC, Intel Xeon).", "melt and quench of the insulator on the channel with PET-MAD, 10 runs (254 atoms): 858 to 1,445 s each on 16 vCPUs (AMD EPYC, Intel Xeon).", "r²SCAN relaxation of the stack in our DFT code, 10 runs (254 atoms): 155 to 271 s each on 16 vCPUs (AMD EPYC, Intel Xeon)."]}